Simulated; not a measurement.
{"formula": "LiZnPO4", "space_group": "Pna2_1", "property": "refractive index and optical absorption", "method": {"name": "r²SCAN by independent particles, moved to HSE06's gap, without excitons, local fields, phonons or spin–orbit coupling", "program": "dft", "known_error": "In our tests on 54 crystals with direct gaps over 1.2 eV, it missed the refractive index measured below the gap by 3% on average, while Abbe numbers were about a quarter too high, and absorption near the edge was often only half the measured."}, "notes": ["The onsets share the error of HSE06's gap. In our tests on 19 crystals other than halides to which it gave over 6 eV, HSE06 missed the measured gap, mostly an edge of absorption, by 0.65 eV on average, and was usually too narrow.", "The remaining notes are on the crystal's structure and ground state.", "The gap in r²SCAN is typically 20 to 30% too narrow, by our tests."], "values": {"refractive_index_at_long_wavelengths": 1.59, "electronic_permittivity": 2.53, "refractive_index_at_589_nm": 1.6, "refractive_index_at_589_nm_by_polarisation": {"along a": 1.6, "along b": 1.6, "along c": 1.61}, "birefringence_at_long_wavelengths": 0.006, "birefringence_at_589_nm": 0.006, "abbe_number": 75, "onset_of_direct_absorption_at_1_per_μm_eV": 7.23, "onset_above_band_gap_eV": 0.97, "onset_of_direct_absorption_at_10_per_μm_eV": 7.7, "direct_absorption_at_589_nm_per_μm": 0, "efficiency_of_an_ideal_solar_cell_0.5_μm_thick_by_direct_absorption_percent": 0.0}, "structure": {"cell": {"a": 10.007, "b": 4.96, "c": 6.652}, "sites": [["Li", "4a", 0.1546, 0.1848, 0], ["Zn", "4a", 0.1551, 0.1851, 0.5004], ["P", "4a", 0.0935, 0.6833, 0.7502], ["O", "4a", 0.0559, 0.2433, 0.2519], ["O", "4a", 0.1143, 0.3749, 0.7492], ["O", "4a", 0.1594, 0.7988, 0.5588], ["O", "4a", 0.1603, 0.8003, 0.94]], "relaxed_in": "r²SCAN", "starting_structure": "a calculated one from the Materials Project"}, "ground_state": {"method": "r²SCAN", "program": "dft", "energy_above_hull_meV_per_atom": 0, "magnetic_order": "none"}, "notes_on_the_results": {"notes": ["Every transition is moved up by 1.33 eV, which makes the least direct gap 6.28 eV, as in HSE06. That is also its band gap, to within 0.02 eV.", "The transition across r²SCAN's least direct gap, at Γ, is forbidden or nearly so: its Kane energy 2|p|²/m is under 0.01 eV. The first transition at that point whose mean Kane energy is 1 eV or more lies 1.04 eV higher.", "Direct absorption that is under 1 per μm, but can still matter in a thick piece, begins at the least direct gap of 6.28 eV.", "Some polarisation reaches 1 per μm at 7.16 eV, and at 7.31 eV all of them do, a spread of 0.15 eV. By axis, it is first reached at 7.16 eV along a, 7.24 eV along b and 7.31 eV along c.", "Up to 13 eV, the mean ε₂, smoothed, has a peak of 1.4 at 9.2 eV."]}, "run_times": {"this_property": ["HSE06 single point with band energies (28 atoms, 16 k-points, bands at 5 k-points): 39 s on 16 vCPUs (AMD EPYC).", "r²SCAN single point with independent-particle optics, 2 runs (28 atoms, 48 k-points): 35 s (1 k-point for the optics, 50 empty bands) and 6.9 min (76 empty bands) on 4 vCPUs (AMD EPYC).", "Together these used 40 vCPU-minutes."]}}